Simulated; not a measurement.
{"formula": "Ca2ZnP2", "space_group": "P6_3/mmc", "property": "relaxed structure and formation energy", "method": {"name": "r²SCAN", "program": "dft", "known_error": "On compounds other than oxides and halides in our tests, it missed measured formation enthalpies by 0.06 eV per atom and volumes by 1.6% on average. Its competing phases and elements may have used any of our builds. Put on one zero, their energies agreed within 0.13 meV per atom in nine of ten, but about one magnetic run in fifty ended in another state."}, "notes": ["A learned potential took the relaxation's first steps, and DFT finished it. No distortion of lower symmetry was looked for, except any that an order of spins or orbitals brings, so the crystal may be unstable against one.", "The hull is built from a list of measured and predicted phases of these elements, in the same method. Most of those were relaxed by a learned potential and then loosely by DFT, which in a few left the potential's cell as it was.", "A label such as P1 counts that element's sites, in the structure's order.", "The formation energy is relative to fcc Ca, hcp Zn and black P (measured enthalpies usually start from red P or else from white P, which lies higher)."], "values": {"formation_energy_eV_per_atom": -1.089, "energy_above_hull_meV_per_atom": 70, "cohesive_energy_eV_per_atom": 3.57, "band_gap_eV": 0.82, "gap_is_direct": false, "least_direct_gap_eV": 0.86, "density_g_per_cm3": 3.11, "volume_Å3_per_atom": 22.18, "magnetic_order": "none", "dimensions_of_bonding": 3, "is_polar": false, "nearest_neighbours_Å": {"Zn–P": 2.38, "Ca–P": 2.79}, "neighbours": {"Ca": "6 P (3 at 2.79 and 3 at 3.32 Å) and 3 Zn at 3.32 Å [CaP₆ octahedron, uneven bonds, angles 77 to 95°]", "Zn": "3 P at 2.38 Å [ZnP₃ trigonal plane]", "P1": "6 Ca at 2.79 Å", "P2": "3 Zn at 2.38 Å and 6 Ca at 3.32 Å"}, "shortest_distances_of_other_pairs_Å": {"Ca–Ca": 3.76}, "lowest_mixture_of_other_formulas": [{"formula": "Ca4P3", "space_group": "Pbam", "share_of_atoms": 0.552, "formation_energy_eV_per_atom": -1.341, "structure_is_by_analogy": true}, {"formula": "CaZn2P2", "space_group": "P-3m1", "share_of_atoms": 0.409, "formation_energy_eV_per_atom": -0.847, "structure_is_from": "the Materials Project"}, {"formula": "Ca4Zn51", "space_group": "R-3", "share_of_atoms": 0.039, "formation_energy_eV_per_atom": -0.196, "structure_is_from": "the Materials Project"}], "energy_above_that_mixture_meV_per_atom": 5}, "structure": {"cell": {"a": 4.125, "c": 15.051}, "sites": [["Ca", "4f", "1/3", "2/3", 0.5966], ["Zn", "2b", 0, 0, 0.25], ["P", "2a", 0, 0, 0], ["P", "2c", "1/3", "2/3", 0.25]], "relaxed_in": "r²SCAN", "before_relaxation": {"source": "a calculated one from the Open Quantum Materials Database", "space_group": "P6_3/mmc", "cell": {"a": 4.143, "c": 15.011}, "sites": [["Ca", "4f", "1/3", "2/3", 0.5968], ["Zn", "2b", 0, 0, 0.25], ["P", "2a", 0, 0, 0], ["P", "2c", "1/3", "2/3", 0.25]]}}, "notes_on_the_results": {"notes": ["Through its 6 P, Ca shares a face with 1 Ca, edges with 9 Ca and 3 Zn, and corners with 9 Ca (Ca–P–Ca 138 to 180°) and 3 Zn. Through its 3 P, Zn shares edges with 6 Ca, and corners with 6 Ca and 6 Zn (Zn–P–Zn 120°).", "The crystal lies 70 meV per atom above another structure of this formula, one built by analogy with a form of Ca₂CdP₂, in space group Cmc2_1. That structure has a formation energy of −1.159 eV per atom and 22.0 Å³ per atom, and is listed with 10 atoms in its primitive cell. On its own mesh of k-points, that structure's gap is 1.4 eV in r²SCAN.", "No moments survive from a start with parallel spins.", "The band gap is indirect, from Γ to K. The least direct gap lies at Γ.", "At its size, the gap in r²SCAN is typically 20 to 40% too narrow, by our tests, and can be under half the real one."]}, "run_times": {"relaxation_and_ground_state": ["The learned potential PET-MAD, first guess at the structure, which DFT may not use (10 atoms): 13 s on 4 vCPUs (AMD EPYC).", "r²SCAN single point, 3 runs (10 atoms): from 8 s (243 k-points) to 14 s (72 k-points, spin-polarised) on 4 vCPUs (AMD EPYC), summing to 35 s.", "r²SCAN relaxation (10 atoms, 98 k-points, 6 steps): 15 s on 4 vCPUs (AMD EPYC).", "r²SCAN single point with band energies, 2 runs (10 atoms, 128 k-points): 12 s (bands at 22 k-points) and 23 s (bands at 79 k-points) on 4 vCPUs (AMD EPYC).", "Together these used 6.5 vCPU-minutes."]}}